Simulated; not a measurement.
{"formula": "Pd12CuAu6", "space_group": "R-3", "property": "magnetic ground state among collinear orders", "method": {"name": "r²SCAN", "program": "dft", "known_error": "On metals with no moment on V to Ni or in an f shell in our tests, it told rightly whether a magnet has a net moment or is an antiferromagnet in 4 of 7, gave moments to 7 of 18 that have no magnetic order, and made weak magnets' moments several times too large. Its competing phases and elements may have used any of our builds. Put on one zero, their energies agreed within 0.13 meV per atom in nine of ten, but about one magnetic run in fifty ended in another state."}, "notes": ["The moments are spins alone, and a site's is that within a sphere whose radius is about 0.4 of its atom's shortest bond.", "A label such as Pd1 counts that element's sites, in the structure's order.", "The values with spin–orbit coupling rest on a further run, with no atom moved and the spins started along c. All the others leave it out."], "caution": "Some of these results are doubtful; see the notes after them.", "values": {"magnetic_order": "ferromagnetic", "kind_of_order_is_decided_in_this_method": false, "net_moment_μB_per_formula_unit": 2.21, "magnetisation_T": 0.087, "site_moments_μB": {"Pd1": 0.2, "Pd2": 0.17}, "spin_polarisation_at_fermi_level_percent": -45, "with_spin_orbit": {"sizes_of_spin_moments_μB": {"Pd": 0.14}, "net_spin_moment_μB_per_formula_unit": 1.65}, "without_it_on_the_same_k_points": {"sizes_of_spin_moments_μB": {"Pd": 0.17}, "net_spin_moment_μB_per_formula_unit": 2.06}, "list_of_orders": [{"order": "parallel spins", "energy_meV_per_magnetic_atom": 0}, {"order": "no moments", "energy_meV_per_magnetic_atom": 2.6}]}, "structure": {"cell": {"a": 12.242, "c": 6.843}, "sites": [["Pd", "18f", 0.0173, 0.1371, 0.6717], ["Pd", "18f", 0.0754, 0.5626, 0.6644], ["Cu", "3a", 0, 0, 0], ["Au", "18f", 0.034, 0.2796, 0.3373]], "relaxed_in": "r²SCAN", "starting_structure": "a calculated one from the Alexandria database"}, "ground_state": {"method": "r²SCAN", "program": "dft", "energy_above_hull_meV_per_atom": 15}, "notes_on_the_results": {"notes": ["By their coarse meshes of k-points, the list's energies can be several meV off.", "The polarisation is averaged over about 0.1 eV, and is negative since it favours the minority spin.", "The magnetic order is undecided, since the lowest states are too close to rank with confidence. One of them has no moments, and the values are for another. DFT often gives a metal weak moments that the real one lacks, so this one's may not be real.", "This is the lowest state found from seven collinear starts. The list's distances and energies, per Pd, are from rougher runs with fewer k-points, on the structure relaxed from parallel spins. With the full k-points, and relaxed only where that promised a gain, the best other state lies 3.0 meV per Pd higher."]}}